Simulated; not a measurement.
{"formula": "TiICl3", "space_group": "P2_1/m", "property": "refractive index and optical absorption", "method": {"name": "r²SCAN+rVV10 by independent particles, moved to HSE06's gap, without excitons, local fields, phonons or spin–orbit coupling", "program": "dft", "known_error": "In our tests on three crystals of molecules or rare-gas atoms the refractive index was 6 to 9% too high, partly because their relaxed cells are denser than the measured ones."}, "notes": ["If p, d or f levels of I form a band edge, spin–orbit coupling mixes them, which can brighten a weak or forbidden transition, though not one that parity forbids, and can shrink the spread between polarisations.", "The onsets rest on HSE06's gap, which is too narrow in such crystals, and leave out excitons, which lower a real edge and so take back much of that error, or reverse it. In our two tests, that gap lay 0.3 and 0.4 eV above the measured edge of absorption.", "The remaining notes are on the crystal's structure and ground state.", "In a crystal of molecules, the gap in r²SCAN+rVV10 was typically 35 to 45% narrower than by G₀W₀ in our tests."], "caution": "Some of these results are doubtful; see the notes after them.", "structure": {"cell": {"a": 5.443, "b": 7.984, "c": 7.671, "beta": 89.33}, "sites": [["Ti", "2e", 0.2402, 0.25, 0.2362], ["I", "2e", 0.4882, 0.25, 0.5134], ["Cl", "2e", 0.4878, 0.25, 0.011], ["Cl", "4f", 0.0162, 0.0238, 0.2363]], "relaxed_in": "r²SCAN+rVV10", "starting_structure": "a calculated one from the Alexandria database"}, "values": {"refractive_index_at_long_wavelengths": 1.96, "electronic_permittivity": 3.84, "refractive_index_at_589_nm": 2.07, "refractive_index_at_589_nm_by_polarisation": {"at 32° from a": 1.95, "along b": 1.98, "at 32° from c": 2.29}, "birefringence_at_long_wavelengths": 0.224, "birefringence_at_589_nm": 0.344, "abbe_number": 8.8, "onset_of_direct_absorption_at_1_per_μm_eV": 2.9, "onset_above_band_gap_eV": 0.12, "onset_of_direct_absorption_at_10_per_μm_eV": 3.49, "direct_absorption_at_589_nm_per_μm": 0, "efficiency_of_an_ideal_solar_cell_0.5_μm_thick_by_direct_absorption_percent": 5.6}, "ground_state": {"method": "r²SCAN+rVV10", "program": "dft", "energy_above_hull_meV_per_atom": 23, "magnetic_order": "none"}, "notes_on_the_results": {"notes": ["Every transition is moved up by 0.76 eV, which makes the least direct gap 2.85 eV, as in HSE06. The band gap in HSE06 is 2.79 eV, and without phonons nothing is absorbed between the two.", "The transition across r²SCAN+rVV10's least direct gap, at Γ, is forbidden or nearly so: its Kane energy 2|p|²/m is under 0.01 eV. The first transition at that point whose mean Kane energy is 1 eV or more lies 2.64 eV higher.", "Some polarisation reaches 1 per μm at 2.89 eV, and at 3.43 eV all of them do, a spread of 0.54 eV. The first polarisation lies at 41° from c and the last at 40° from a, 88° apart.", "Up to 10 eV, the mean ε₂, smoothed by 0.1 eV, has peaks of 3.7 at 3.8 eV, 3.2 at 4.8 eV, 6.5 at 5.5 eV and 4.6 at 7.5 eV.", "The mean indices, the absorption, its onsets and the efficiency are from n and k averaged over the three principal polarisations, whose permittivities are the eigenvalues of the complex tensor. The electronic permittivity is the mean of those eigenvalues in the static limit, and so needn't be the mean index squared.", "Sunlight (AM1.5G) offers 3.2 mA/cm² above the band gap of 2.79 eV, of which a film 500 nm thick on a mirror, with no reflection at its front, absorbs 2.5 by direct transitions. With only the radiative loss of a perfect absorber with that gap, a film's efficiency would be 5.6%.", "Spin–orbit coupling, which is left out, narrows the least direct gap by 0.06 eV, and may move the onsets by as much.", "The remaining notes are on the crystal's structure and ground state.", "The crystal's relaxation moved far from the starting structure."]}, "run_times": {"this_property": ["HSE06 single point with band energies (10 atoms, 36 k-points, bands at 6 k-points): 15 s on 16 vCPUs (Intel Xeon).", "r²SCAN+rVV10 single point with independent-particle optics (10 atoms, 54 k-points, 118 bands, k·p interpolation between the k-points): 65 s on 4 vCPUs (Intel Xeon).", "r²SCAN+rVV10 single point with independent-particle optics (10 atoms, 54 k-points, 1 k-point for the optics, 31 empty bands): 64 s on 4 vCPUs (Intel Xeon).", "Together these used 13 vCPU-minutes."]}}